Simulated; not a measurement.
{"formula": "TlCaVCl6", "space_group": "P312", "property": "relaxed structure and formation energy", "method": {"name": "r²SCAN+U+rVV10 (U = 1 eV on V)", "program": "our DFT code", "known_error": "On oxides and halides with a U in our tests, it missed measured formation enthalpies by 0.03 eV per atom and volumes by 2% on average. Its competing phases and elements may have used any of our builds. Put on one zero, their energies agreed within 0.13 meV per atom in nine of ten, but about one magnetic run in fifty ended in another state."}, "notes": ["A learned potential took the relaxation's first steps, and DFT finished it. No distortion of lower symmetry was looked for, except any that an order of spins or orbitals brings, so the crystal may be unstable against one.", "The values with spin–orbit coupling rest on a further run, with no atom moved and the spins started along c. All the others leave it out. In our tests on six compounds, our DFT code and VASP differed by 0.01 eV per atom on average in the coupling's effect on the formation energy.", "The hull is built from a list of measured and predicted phases of these elements, in the same method. Most of those were relaxed by a learned potential and then loosely by DFT, which in a few left the potential's cell as it was.", "The energies of the metals with a U, and of O₂, F₂ and Cl₂, each have a shift that is fitted to measured formation enthalpies.", "The formation energy is relative to hcp Tl, fcc Ca, V's fitted energy and Cl₂'s fitted energy.", "Our list of phases has no other structure of this formula, so none was compared.", "In our tests on five chlorides and bromides, the gap in r²SCAN with a U was up to 1.5 eV too narrow.", "r²SCAN+U+rVV10 can choose the wrong magnetic order, or give one to a crystal that really has none."], "caution": "Some of these results are doubtful; see the notes after them.", "structure": {"cell": {"a": 6.719, "c": 6.679}, "sites": [["Tl", "1a", 0, 0, 0], ["Ca", "1d", "1/3", "2/3", 0.5], ["V", "1f", "2/3", "1/3", 0.5], ["Cl", "6l", 0.3834, 0.0358, 0.7092]], "relaxed_in": "r²SCAN+U+rVV10 (U = 1 eV on V)", "before_relaxation": {"source": "a calculated one from the Alexandria database", "space_group": "P312", "cell": {"a": 6.782, "c": 6.922}, "sites": [["Tl", "1a", 0, 0, 0], ["Ca", "1d", "1/3", "2/3", 0.5], ["V", "1f", "2/3", "1/3", 0.5], ["Cl", "6l", 0.3879, 0.0376, 0.7037]]}}, "values": {"formation_energy_eV_per_atom": -1.809, "energy_above_hull_meV_per_atom": 45, "band_gap_eV": 1.35, "gap_is_direct": false, "least_direct_gap_eV": 1.38, "density_g_per_cm3": 3.23, "volume_Å3_per_atom": 29.02, "magnetic_order": "ferromagnetic", "kind_of_order_is_decided_in_this_method": false, "net_moment_μB_per_formula_unit": 2.0, "formation_energy_with_spin_orbit_eV_per_atom": -1.788, "band_gap_with_spin_orbit_eV": 1.35, "dimensions_of_bonding": 3, "is_polar": false, "nearest_neighbours_Å": {"V–Cl": 2.4, "Ca–Cl": 2.72, "Tl–Cl": 3.14}, "neighbours": {"Tl": "6 Cl at 3.14 Å [TlCl₆ octahedron, angles 86 to 100°]", "Ca": "6 Cl at 2.72 Å [CaCl₆ octahedron, angles 76 to 96°]", "V": "6 Cl at 2.40 Å [VCl₆ octahedron]", "Cl": "1 V at 2.40 Å, 1 Ca at 2.72 Å and 1 Tl at 3.14 Å"}, "shortest_distances_of_other_pairs_Å": {"Ca–V": 3.88}, "lowest_mixture_of_other_formulas": [{"formula": "Tl3V2Cl9", "space_group": "P6_3/mmc", "share_of_atoms": 0.518, "formation_energy_eV_per_atom": -1.391, "structure_is_by_analogy": true}, {"formula": "CaCl2", "space_group": "Pbca", "share_of_atoms": 0.333, "formation_energy_eV_per_atom": -2.734, "structure_is_by_analogy": true}, {"formula": "VCl3", "space_group": "P-1", "share_of_atoms": 0.148, "formation_energy_eV_per_atom": -1.498, "structure_is_from": "the Materials Project"}], "energy_above_that_mixture_meV_per_atom": 45}, "notes_on_the_results": {"notes": ["Another state ties with parallel spins, which are shown by convention.", "The lowest orders that were compared lie within 1 meV per magnetic atom of each other, so in this method the crystal would order only below about 10 K, if at all, unless other pairs of spins couple more strongly.", "Through its 6 Cl, Tl shares corners with 6 Ca and 6 V. Through its 6 Cl, Ca shares edges with 3 V, and corners with 6 Tl. Through its 6 Cl, V shares edges with 3 Ca, and corners with 6 Tl.", "The CaCl₂ in the mixture lies 10 meV per atom below a measured form, which is in space group Pnnm (COD 1011280).", "The magnetic order is undecided, since the lowest states are too close to rank with confidence.", "The gap depends on the order: in r²SCAN+U+rVV10 and on the same k-points, another state, with opposed spins and no net moment, has a gap that is 0.17 eV wider.", "Occupations of the d shells' natural orbitals, out of 1 for each spin, with U = 1 eV on V: V, majority 0.99 × 2, 0.28 × 2, 0.13 and minority 0.23 × 2, 0.09, 0.07 × 2.", "The electrons with a U may settle in several states, and this is the lowest that a search found in this cell.", "The band gap is indirect, from a point near k = (0.33, 0.33, 0.07) to Γ. Both edges of the gap belong to the majority spin. The least direct gap within one spin lies at a point near k = (0.33, 0.33, 0.05). Here k is in the reciprocal axes of the conventional cell."]}, "run_times": {"relaxation_and_ground_state": ["The learned potential PET-OMat, first guess at the structure, which DFT may not use (9 atoms): 6 s on 4 vCPUs (Intel Xeon).", "Our DFT code, r²SCAN+U+rVV10 single point (9 atoms, 4×4×4 k-mesh, spin-polarised): 68 s on 4 vCPUs (Intel Xeon).", "Our DFT code, r²SCAN+U+rVV10 search for the lowest filling of the orbitals, 2 runs (9 atoms, 12 k-points, spin-polarised, light settings): 15 to 61 s each on 4 vCPUs (Intel Xeon).", "Our DFT code, r²SCAN+U+rVV10 single point, 8 runs: from 8 s (9 atoms, 3×3×3 k-mesh, light settings) to 23 s (18 atoms, 18 k-points, spin-polarised, light settings) on 4 vCPUs (Intel Xeon), summing to 2.1 min.", "Our DFT code, r²SCAN+U+rVV10 single point, 2 runs (18 atoms, spin-polarised, light settings): 8 s (24 k-points) and 15 s (32 k-points) on 16 vCPUs (Intel Xeon).", "Our DFT code, r²SCAN+U+rVV10 relaxation, 4 runs (spin-polarised): from 18 s (9 atoms, 4×4×4 k-mesh, 7 steps) to 36 s (18 atoms, 96 k-points, 2 steps) on 16 vCPUs (Intel Xeon), summing to 1.7 min.", "Our DFT code, r²SCAN+U+rVV10 single point with band energies, 2 runs (9 atoms, 192 k-points, spin-polarised): 20 s (bands at 21 k-points) and 23 s (bands at 36 k-points) on 16 vCPUs (Intel Xeon).", "Our DFT code, r²SCAN+U+rVV10 single point with band energies (9 atoms, 3×3×3 k-mesh, bands at 13 k-points, spin-polarised): 18 s on 4 vCPUs (Intel Xeon).", "Our DFT code, r²SCAN+U+rVV10+SOC single point with band energies (9 atoms, 3×3×3 k-mesh, bands at 13 k-points): 19 s on 16 vCPUs (Intel Xeon).", "Together these used 69 vCPU-minutes."]}}